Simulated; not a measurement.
{"formula": "As2O2Cl6", "space_group": "P2_1/c", "property": "lattice thermal conductivity", "of": {"temperature_K": 600}, "method": {"name": "the phonons' Boltzmann equation with three-phonon, four-phonon and isotope scattering, and wave-like tunnelling between branches, on forces from r²SCAN+rVV10", "program": "The DFT code, phono3py 4.13 and FourPhonon 1.3, with our own scripts for the force constants", "known_error": "In our tests near 300 K, some in PBEsol, crystals that were too anharmonic for this method or had imaginary modes came out at 0.3 to 4 times the measured value."}, "notes": ["The crystal is taken as perfectly ordered, and any mixing of its elements on one kind of site, as in a solid solution, would usually lower the conductivity, and greatly if their masses differ widely.", "An element's sites are numbered in the order in which the structure lists them.", "Wavevectors q are in the reciprocal axes of the conventional cell.", "The remaining notes are on the crystal's structure and ground state.", "In a crystal of molecules, the gap in r²SCAN+rVV10 was typically 35 to 45% narrower than by G₀W₀ in our tests."], "caution": "Some of these results are doubtful; see the notes after them.", "structure": {"cell": {"a": 8.041, "b": 6.065, "c": 10.181, "beta": 112.21}, "sites": [["As", "4e", 0.1602, 0.0597, 0.4884], ["O", "4e", 0.0211, 0.6925, 0.9938], ["Cl", "4e", 0.1552, 0.5407, 0.7866], ["Cl", "4e", 0.2963, 0.1242, 0.9901], ["Cl", "4e", 0.3819, 0.5724, 0.1625]], "relaxed_in": "r²SCAN+rVV10", "starting_structure": "a calculated one from the Materials Project"}, "values": {"conductivity_W_per_m_K": null}, "ground_state": {"method": "r²SCAN+rVV10", "program": "dft", "energy_above_hull_meV_per_atom": 0, "magnetic_order": "none"}, "notes_on_the_results": {"notes": ["The conductivity isn't settled, since at 600 K the calculated widths of its phonons are on average 25.6% of their frequencies, counting none as over 100%, and we trust this perturbation theory only up to 8%. Without four-phonon scattering, whose calculated rates are unsure once they are so high, the mean width would be 6.1%. The fitted force constants give no imaginary phonon.", "Much of the heat would pass by tunnelling between modes, which this method overestimates in a crystal of weakly bound layers, chains or molecules. The solution itself came to 0.34 W/(m K), as a mean over directions. That and the figures below may be far off, and count as no values. In our tests, crystals that were too anharmonic mostly came out at 0.4 to 0.9 times their measured conductivities, but CuI at 4 times. The force constants were fitted to the forces in 70 randomly displaced supercells, with Born charges found by perturbation theory with r²SCAN.", "By direction, the solution came to 0.38 W/(m K) along a, 0.34 along b and 0.32 along c, and its principal values are 0.32, 0.34 and 0.38. The lowest lies 1° from the normal to a and b. The lowest isn't settled, since much of it is tunnelling between modes, which this method overestimates across weakly bound layers or chains. The middle principal value, 0.34, may be too high, since 84% of it is tunnelling between modes, which this method overestimates across weakly bound chains or molecules.", "The heat capacity is 1.72 MJ/(m³ K). In displacements as large as classical thermal motion's, the cubic forces are 20% of the harmonic ones. The strongest bonds set that figure, which says little of a loosely held atom. Over all the modes, most of which carry little heat, the phonons' widths are on average 25.6% of their frequencies, and would be 6.1% without four-phonon scattering. Four-phonon collisions make 47% of the scattering of those that carry the heat.", "Half of the heat is carried by phonons below 23 cm⁻¹, and nine tenths below 377, in a spectrum that reaches 783 and whose widest gap runs from 572 to 741. Half is carried by free paths of over 1.5 nm, in modes that hold 0.58% of the heat capacity. Half is carried by phonons that are faster than 1.5 km/s, and half by those that live longer than 0.98 ps. These medians follow whichever modes still carry the heat, so more scattering can raise them.", "By frequency, in steps of 50 cm⁻¹ from zero, the shares of the heat are 74, 7, 1, 2, 1, 0, 2, 3, 4 and 1%, with 4% above 500. By branch, counted from the lowest at each wavevector, the first 6 carry 20, 25, 22, 3, 2 and 1%, and the other 54 together 28%.", "These are the 8 modes with the largest shares of the heat on this mesh of 315 wavevectors, each with its number of equivalent wavevectors, its frequency, speed and lifetime, and their joint share: branch 3 at q = (0, 1/9, 0), ×2, 14 cm⁻¹, 2.3 km/s, 4.9 ps, 4.3%; branch 3 at q = (1/7, 0, 0), ×2, 20 cm⁻¹, 2.9 km/s, 2.7 ps, 3.8%; branch 3 at q = (0, 0, 1/5), ×2, 19 cm⁻¹, 2.6 km/s, 2.9 ps, 3.8%; branch 3 at q = (0, 1/9, 1/5), ×4, 25 cm⁻¹, 2.2 km/s, 1.8 ps, 2.6%; branch 1 at q = (1/7, 1/9, 0), ×4, 14 cm⁻¹, 1.6 km/s, 3.3 ps, 2.5%; branch 2 at q = (1/7, 0, 0), ×2, 11 cm⁻¹, 1.7 km/s, 4.5 ps, 2.2%; branch 2 at q = (1/7, 1/9, −1/5), ×4, 16 cm⁻¹, 1.8 km/s, 2.1 ps, 2.0%; branch 2 at q = (1/7, 1/9, 0), ×4, 15 cm⁻¹, 1.6 km/s, 2.4 ps, 1.9%. The modes nearest Γ also stand for the longer waves that the mesh misses, so their shares, and those of the lowest frequencies, depend on the mesh. The four-phonon rates are sampled at random, so the lifetime and share of a mode that is scattered mostly that way can be far off.", "It would be 42% higher without four-phonon scattering, the same with one isotope of each element, and the same by relaxation times. Tunnelling between modes gives 83% of it, or 0.28 W/(m K), which is left out of the shares of the heat above. Our own correction for the longest sound waves, which phono3py's mesh samples poorly, gives 3% of the conductivity. In grains of 100 nm, whose walls scatter every phonon, it is 0.34 W/(m K), or 100% as much. That includes 0.28 W/(m K) of tunnelling, which was calculated again with the walls' scattering added to the modes' widths. Of the heat in those grains, tunnelling aside, half is carried below 24 cm⁻¹ and nine tenths below 381, and the lowest three branches carry 66%. Tunnelling isn't calculated again for the mean values without four-phonon scattering and with one isotope of each element, but is held at 0.28 W/(m K).", "By the fitted force constants, the lowest optical mode at Γ is 31 cm⁻¹, with 86% of its kinetic energy on Cl (39% on Cl1 and 35% on Cl3) and 13% on As; and the lowest mode of the waves that double the cell, at q = (1/2, 0, 0), is 22 cm⁻¹, moving the atoms mostly along c, with 56% of its kinetic energy on Cl (24% on Cl3 and 19% on Cl1) and 37% on As. Under 40 cm⁻¹ the fit can be off by tens of cm⁻¹, and can hide a weak instability. A mode can be low because its atoms are heavy, so these shares needn't show which atom is held most loosely.", "At 600 K its phonons are strongly damped. Heat then also shifts their frequencies, which is left out, and can change the value by a third or more.", "A separate calculation of its harmonic spectrum, by frozen waves, found no imaginary mode at its own wavevectors.", "The remaining notes are on the crystal's structure and ground state.", "Learned potentials relaxed some other structures of this formula and put them higher, and DFT didn't calculate them, so one may still be lower."]}, "run_times": {"this_property": ["Drawing of randomly displaced supercells: 3 s on 4 vCPUs (AMD EPYC).", "r²SCAN+rVV10 single point, 74 runs: from 7 s (60 atoms, 2 k-points) to 38 s (100 atoms, 4 k-points) on 16 vCPUs, summing to 21 min.", "r²SCAN DFPT permittivity and Born charges with their ground state (20 atoms, 24 k-points, further k-points of its own for the field's response): 18 s on 16 vCPUs (Intel Xeon).", "phono3py and FourPhonon, phonon Boltzmann transport with three-phonon scattering and randomly sampled four-phonon processes, after a fit of force constants to given forces (20 atoms, 315 three-phonon q-points): 4.8 min on 16 vCPUs (AMD EPYC).", "Together these used 6.9 vCPU-hours."]}}